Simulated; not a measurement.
{"formula": "CsH2PO4", "space_group": "P2_1", "property": "Seebeck coefficient against doping and temperature", "of": {"carriers": "holes"}, "method": {"name": "Boltzmann equation at a constant relaxation time, on HSE06's bands with spin–orbit coupling, as our own script fitted them to its levels and r²SCAN's", "program": "The DFT code and BoltzTraP2 26.3.1", "known_error": "In our only tests with gaps over 1 eV in r²SCAN, on three oxides and TiCoSb, whose gaps reach 2.2 eV, it fell short of all 14 measured coefficients, typically by a third."}, "notes": ["BoltzTraP2 interpolated the bands from 140 k-points that symmetry leaves distinct, and misses further points near the edges by about 1 meV.", "Each mass is that of one parabolic band with as many holes and the same conductivity or Seebeck coefficient.", "While one sign of carrier conducts, the coefficient depends on how the relaxation time changes with energy, and not on its length. The second set of values has scattering in proportion to the density of states, which in doped crystals missed measurements by more, nearly always falling short, and sometimes had the wrong sign.", "Doping only moves the Fermi level in the static crystal's bands, which is crude at 10²¹ per cm³. Phonon drag and polarons are left out, and whether the crystal can be so doped or so heated isn't calculated.", "The remaining notes are on the crystal's structure and ground state.", "The gap in r²SCAN is typically 20 to 30% too narrow, by our tests."], "caution": "Some of these results are doubtful; see the notes after them.", "structure": {"cell": {"a": 4.917, "b": 6.312, "c": 7.988, "beta": 108.83}, "sites": [["Cs", "2a", 0.0235, 0, 0.2648], ["H", "2a", 0.1771, 0.4931, 0.3542], ["H", "2a", 0.5146, 0.2337, -0.0284], ["P", "2a", 0.4719, 0.9871, 0.7622], ["O", "2a", 0.1515, 0.9944, 0.6761], ["O", "2a", 0.3923, 0.4956, 0.392], ["O", "2a", 0.4135, 0.2964, 0.1211], ["O", "2a", 0.413, 0.6988, 0.1323]], "relaxed_in": "r²SCAN", "starting_structure": "a measured one, of the deuterated compound, from the Crystallography Open Database"}, "values": {"net_doping_per_cm3": [1e+18, 1e+19, 1e+20, 1e+21], "seebeck_coefficient_microvolt_per_K": {"300 K": [755, 556, 358, 163], "600 K": [800, 601, 402, 202], "900 K": [818, 619, 420, 219]}, "seebeck_coefficient_with_scattering_by_density_of_states_microvolt_per_K": {"300 K": [737, 539, 342, 158], "600 K": [793, 595, 396, 197], "900 K": [812, 614, 415, 214]}, "seebeck_coefficient_by_axis_microvolt_per_K": {"best conducting": {"300 K": [762, 563, 365, 170], "600 K": [800, 601, 403, 200], "900 K": [813, 614, 415, 213]}, "second": {"300 K": [732, 534, 335, 133], "600 K": [795, 596, 398, 203], "900 K": [832, 634, 436, 239]}, "third": {"300 K": [683, 485, 287, 103], "600 K": [827, 630, 433, 258], "900 K": [896, 698, 500, 308]}}, "conductivity_over_relaxation_time_1e18_per_ohm_m_s": {"300 K": [0.0032, 0.032, 0.32, 3.0], "600 K": [0.0026, 0.026, 0.26, 2.5], "900 K": [0.0021, 0.021, 0.2, 1.9]}, "conductivity_over_relaxation_time_by_axis_1e18_per_ohm_m_s": {"best conducting": {"300 K": [0.0078, 0.078, 0.78, 7.6], "600 K": [0.0065, 0.065, 0.65, 6.2], "900 K": [0.0051, 0.051, 0.51, 4.8]}, "second": {"300 K": [0.0017, 0.017, 0.16, 1.4], "600 K": [0.0012, 0.012, 0.12, 1.1], "900 K": [0.00095, 0.0095, 0.094, 0.89]}, "third": {"300 K": [0.00022, 0.0022, 0.021, 0.13], "600 K": [0.00014, 0.0014, 0.014, 0.13], "900 K": [0.00014, 0.0014, 0.014, 0.14]}}, "fermi_level_below_the_valence_band_top_eV": {"300 K": [-0.17, -0.11, -0.05, 0.02], "600 K": [-0.39, -0.27, -0.15, -0.02], "900 K": [-0.62, -0.44, -0.26, -0.07]}, "conductivity_mass_in_electron_masses": {"300 K": [8.7, 8.8, 8.8, 9.2], "600 K": [11, 11, 11, 11], "900 K": [14, 14, 14, 15]}, "seebeck_mass_in_electron_masses": {"300 K": [7.6, 7.6, 7.5, 6.9], "600 K": [5.4, 5.3, 5.3, 4.9], "900 K": [4.1, 4.1, 4.1, 3.8]}, "highest_power_factor_over_relaxation_time_1e10_W_per_m_K2_s": {"300 K": 8.1, "600 K": 10, "900 K": 9.3}, "doping_at_that_power_factor_per_cm3": {"300 K": 9e+20, "600 K": 1e+21, "900 K": 1e+21}, "seebeck_coefficient_at_that_power_factor_microvolt_per_K": {"300 K": 176, "600 K": 202, "900 K": 219}, "gap_of_these_bands_eV": 7.07}, "ground_state": {"method": "r²SCAN", "program": "dft", "energy_above_hull_meV_per_atom": 0, "magnetic_order": "none"}, "notes_on_the_results": {"notes": ["The holes are so heavy that they may hop rather than move in bands, which the calculation assumes.", "The bands are r²SCAN's, corrected by a fit to HSE06's own levels at 47 k-points. Near the edges the fit misses a point that is left out of it by about 1 meV, on average.", "The bands have a gap of 7.07 eV, against a gap of 5.97 eV in r²SCAN with spin–orbit coupling.", "Within 0.3 eV of their top, the valence bands have maxima at the zone-boundary point k = (0.5, 0, 0) (one valley), at Γ (one valley, 0.14 eV lower) and at the zone-boundary point k = (0.5, 0.5, −0.5) (one valley, 0.19 eV lower). Here k is in the reciprocal axes of the conventional cell. Valleys with a barrier of under 15 meV between them count as one.", "The values without an axis are for grains of all orientations side by side. In so low a symmetry the axes are the conductivity's principal ones, which are found anew at each doping and temperature. It can conduct under 5% as well along the third as it does at best, so the coefficient there is of little use.", "The highest power factor is sought among the dopings of 10¹⁷ to 10²¹ per cm³ that give the coefficient the carriers' own sign, and leave the Fermi level within 0.5 eV of the gap. At 600 and 900 K it is still rising at one of those limits."]}, "run_times": {"this_property": ["r²SCAN+SOC single point with band energies, 4 runs (16 atoms, 40 k-points): from 13 s (bands at 11 k-points) to 33 s (bands at 82 k-points) on 16 vCPUs (AMD EPYC), summing to 91 s.", "Gaussian-process model of a hybrid's correction to the bands, 3 runs: 1 to 3 s each on 4 vCPUs (AMD EPYC), summing to 6 s.", "HSE06+SOC single point with band energies, 2 runs (16 atoms, 24 k-points, light settings): 2.0 min (bands at 16 k-points) and 2.2 min (bands at 20 k-points) on 16 vCPUs (AMD EPYC).", "BoltzTraP2, band interpolation and Boltzmann transport (16 atoms, 14 bands, 140 irreducible k-points): 8 s on 4 vCPUs (AMD EPYC).", "BoltzTraP2, band interpolation and search for valleys (16 atoms, 14 bands, 140 irreducible k-points): 4 s on 4 vCPUs (AMD EPYC).", "Together these used 93 vCPU-minutes."]}}